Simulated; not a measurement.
{"formula": "C7H5NOS", "space_group": "P-1", "property": "band gap", "method": {"name": "HSE06, without phonons or spin–orbit coupling, but for the values that name the coupling", "program": "dft", "known_error": ""}, "notes": ["Coordinates of k are in the reciprocal axes of the conventional cell."], "values": {"band_gap_eV": 3.66, "gap_type": "direct", "valence_top_at": "zone-boundary point k = (0, 0, 0.5)", "conduction_bottom_at": "zone-boundary point k = (0, 0, 0.5)", "least_direct_gap_eV": 3.66, "band_gap_with_spin_orbit_eV": 3.66}, "structure": {"cell": {"a": 6.853, "b": 7.898, "c": 11.899, "alpha": 100.39, "beta": 93.13, "gamma": 96.92}, "sites": [["C", "2i", 0.0133, 0.0059, 0.1783], ["C", "2i", 0.0256, 0.7278, 0.0549], ["C", "2i", 0.0729, 0.1298, 0.9093], ["C", "2i", 0.1976, 0.0013, 0.2326], ["C", "2i", 0.2087, 0.7221, 0.1081], ["C", "2i", 0.2078, 0.3204, 0.6959], ["C", "2i", 0.2373, 0.5204, 0.4123], ["C", "2i", 0.2663, 0.1017, 0.9533], ["C", "2i", 0.2749, 0.231, 0.5976], ["C", "2i", 0.293, 0.8582, 0.1966], ["C", "2i", 0.3265, 0.4607, 0.7669], ["C", "2i", 0.423, 0.5645, 0.3644], ["C", "2i", 0.4637, 0.288, 0.5697], ["C", "2i", 0.4902, 0.4786, 0.2639], ["H", "2i", 0.0429, 0.3735, 0.0147], ["H", "2i", 0.0607, 0.2807, 0.7187], ["H", "2i", 0.0976, 0.6355, 0.5551], ["H", "2i", 0.1837, 0.1213, 0.5442], ["H", "2i", 0.2639, 0.1081, 0.2992], ["H", "2i", 0.2899, 0.6139, 0.0816], ["H", "2i", 0.2723, 0.522, 0.8459], ["H", "2i", 0.3979, 0.3691, 0.2105], ["H", "2i", 0.4373, 0.8522, 0.2367], ["H", "2i", 0.4321, 0.8912, 0.9197], ["O", "2i", 0.1119, 0.3909, 0.3772], ["O", "2i", 0.3773, 0.1989, 0.0312], ["N", "2i", 0.219, 0.6429, 0.506], ["N", "2i", 0.3114, 0.9489, 0.8946], ["S", "2i", 0.1369, 0.8324, 0.7948], ["S", "2i", 0.4107, 0.8038, 0.5435]], "relaxed_in": "r²SCAN+rVV10", "starting_structure": "a measured one from the Crystallography Open Database"}, "ground_state": {"method": "r²SCAN+rVV10", "program": "dft", "energy_above_hull_meV_per_atom": 216, "band_gap_eV": 2.91, "magnetic_order": "none"}, "notes_on_the_results": {"notes": ["Spin–orbit coupling doesn't change the gap in r²SCAN on this structure, and so is taken not to change HSE06's."]}, "run_times": {"this_property": ["HSE06 single point with band energies (60 atoms, 18 k-points, bands at 6 k-points): 38 s on 32 vCPUs (Intel Xeon).", "r²SCAN single point, 2 runs (60 atoms): 9 s (18 k-points) and 31 s (72 k-points) on 16 vCPUs (Intel Xeon).", "r²SCAN single point with band energies, 2 runs (60 atoms, 18 k-points): 20 s (bands at 24 k-points) and 55 s (bands at 94 k-points) on 16 vCPUs (Intel Xeon).", "r²SCAN+SOC single point with band energies (60 atoms, 18 k-points, with a search for the band edges over many further k-points): 62 s on 16 vCPUs (Intel Xeon).", "Together these used 67 vCPU-minutes.", "Of these, the runs added for a study of the band edges with spin–orbit coupling (methods run: r²SCAN, r²SCAN+SOC) used 47 vCPU-minutes.", "A calculation may also rest on runs that weren't added for it."]}}